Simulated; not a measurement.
{"formula": "La2Al2I", "space_group": "P6_3/mmc", "property": "surface energy and work function", "of": {"face": "(1 0 -1 1)", "termination": "La, with Al at 0.15 Å beneath it as cut"}, "method": {"name": "r²SCAN+rVV10 on a slab", "program": "dft", "known_error": "In our r²SCAN tests, work functions were 0.2 eV too low on average and up to 0.7 (37 faces of 16 crystals), and five elements' mean surface energies within 21% of measurement; compounds' are untested."}, "notes": ["The surface stress is rough: in our test on one face of a metal, it went from 0.8 to 1.9 N/m with the mesh and the thickness.", "The cut breaks 12.6 La–Al (3.22 to 3.37 Å), 5.1 La–I (3.43 Å) and 3.8 Al–Al (2.54 Å) bonds per nm², for the two new faces together.", "The slab is bare and stoichiometric. A learned potential (PET-OMat) chose its cut and starting positions, from which r²SCAN+rVV10 relaxed it. A reconstruction may have been missed, and no other thickness was tried.", "The values leave out spin–orbit coupling."], "structure": {"cell": {"a": 4.382, "c": 17.66}, "sites": [["La", "4e", 0, 0, 0.1192], ["Al", "4f", "1/3", "2/3", 0.5064], ["I", "2c", "1/3", "2/3", 0.25]], "relaxed_in": "r²SCAN+rVV10", "starting_structure": "a measured one from the Crystallography Open Database", "slab": {"atoms": 30, "thickness_A": 11.1, "surface_cell": {"a": 4.38, "b": 18.19, "gamma": 83.1}}}, "values": {"surface_energy_J_per_m2": 1.16, "work_function_eV": 3.49, "tensile_surface_stress_averaged_over_directions_N_per_m": 0.7, "outer_atoms_move_out_from_slab_middle_A": {"La": -0.18}}, "ground_state": {"method": "r²SCAN+rVV10", "program": "dft", "energy_above_hull_meV_per_atom": 0, "magnetic_order": "none"}, "run_times": {"this_property": ["The learned potential PET-OMat, first guess at the structure, which DFT may not use (10 atoms): 10 s on 4 vCPUs (AMD EPYC).", "The learned potential PET-OMat, screening and relaxations of candidate slabs, 3 runs (at most 112 atoms): from 37 s (1 face) to 2.2 min (14 faces) on 16 vCPUs (AMD EPYC), summing to 3.5 min.", "r²SCAN+rVV10 relaxation in a fixed cell, 5 runs (cell with vacuum): from 1.8 min (10 atoms, 81 k-points, 3 steps) to 6.4 min (30 atoms, 18 k-points, 5 steps) on 16 vCPUs (Intel Xeon), summing to 20 min.", "r²SCAN+rVV10 single point, 9 runs: from 13 s (10 atoms, 676 k-points) to 2.6 min (30 atoms, 39 k-points, cell with vacuum) on 16 vCPUs, summing to 8.2 min.", "Together these used 8.4 vCPU-hours.", "These runs were for 5 cuts of its faces together."]}}